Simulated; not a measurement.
{"material": "Si₀.₁₈₇₅Ge₀.₈₁₂₅/Si on Ge(001)", "family": "junctions of silicon, germanium and tin", "design": {"substrate": "Ge", "face": "001", "first": "Si0.1875Ge0.8125", "second": "Si"}, "junction": "Si₀.₁₈₇₅Ge₀.₈₁₂₅/Si on Ge(001)", "substrate": "Ge", "face": "001", "method": "VASP. Each layer is strained to the substrate's lattice and relaxed in r²SCAN+rVV10. Its band edges are HSE06's, plus the shift that spin–orbit coupling gives the valence edge in r²SCAN. A superlattice of the two, relaxed in r²SCAN, lines them up. An alloy's conduction edge is the centre of its lowest unfolded valley. Its valence edge comes from the centre of its cell's three top levels, split again by the standard three-band formula, with its parents' calculated splitting under this strain and the cell's own strength of spin–orbit coupling.", "check_against_measurements": {"summary": "Against 19 measured junctions on (001), the barrier for holes missed by 0.10 eV on average, which passed narrowly. Most were measured by only one laboratory each, 17 have pure silicon as one side, and only three differ in tin, by up to 10%. The four barriers for electrons all join silicon to alloys with at most 35% germanium, so those in germanium-rich or tin alloys are unchecked, as are junctions of germanium with its tin alloys, the (110) face and the gaps.", "properties": {"barrier for holes": {"bar": "met", "least_change_taken_as_resolved": "0.2 eV"}, "barrier for electrons": {"bar": "missed, with only four measured junctions against the six needed, though those were 0.05 eV off on average", "least_change_taken_as_resolved": "0.2 eV"}}}, "limits": "The atoms are at rest and the interfaces abrupt. Each layer is taken as coherent and uniform, whether or not it could be grown so. This method's gaps are mostly too small, by up to about 0.3 eV in cubic III–V compounds, 0.5 in cubic II–VI ones and 0.9 in ZnO, so it can close a narrow gap that is really open. Against the centre of the top levels in cells of 256 atoms, in r²SCAN without spin–orbit coupling, an alloy's valence edge was mostly within 0.04 eV, but up to 0.12 too low in alloys of very unlike anions, whose highest, partly localised level lay up to 0.18 above it. The small cell also mixes the valleys, so the conduction edge can lie 0.3 eV above the cell's lowest level, and is then uncertain by about 0.1.", "definition": "A barrier is the step in energy that a carrier meets in passing from the first layer into the second, as the mean of the superlattice's two interfaces. For electrons it is the second layer's conduction edge less the first's, and for holes the first layer's valence edge less the second's.", "barriers_eV": {"HSE06": {"electrons": -0.761, "holes": 0.35}, "HSE06 with spin–orbit coupling": {"electrons": -0.761, "holes": 0.406}}, "alignment_as_calculated": "of type II, with electrons in the second layer and holes in the first, whose edges lie 0.06 eV apart (within the method's error of touching)", "first_layer": {"material": "Si0.1875Ge0.8125", "cell": "one special quasirandom structure of 32 atoms", "unstrained_a_by_Vegards_law_A": 5.609, "mean_strain_in_plane_percent": 0.73, "strain_along_growth_axis_percent": -0.67, "mean_tensile_stress_in_plane_GPa": 1.2, "mean_bond_lengths_A": {"Ge–Ge": 2.45, "Si–Ge": 2.412, "Si–Si": 2.372}, "band_gap_eV": {"HSE06": 0.881, "HSE06 with spin–orbit coupling": 0.824}, "HSE06_valleys_above_conduction_edge_eV": {"Δ": [0.15, 0.15, 0.0], "L": [0.05, 0.06, 0.06, 0.05], "X": [0.27, 0.25, 0.14], "Γ": [0.44]}, "splitting_of_top_two_valence_bands_from_its_parents_under_this_strain_eV": 0.071, "small_cells_own_highest_level_above_the_valence_edge_eV": 0.003, "structure_before_relaxing": {"cell_A": [[7.99, 0.0, 0.0], [0.0, 7.99, 0.0], [0.0, 0.0, 11.141]], "symbols": ["Ge", "Ge", "Si", "Ge", "Si", "Ge", "Ge", "Ge", "Ge", "Ge", "Ge", "Ge", "Si", "Ge", "Ge", "Ge", "Ge", "Si", "Ge", "Ge", "Ge", "Ge", "Ge", "Ge", "Ge", "Ge", "Si", "Ge", "Ge", "Si", "Ge", "Ge"], "positions_A": [[0.0, 0.0, 0.696], [1.998, 0.0, 2.089], [1.998, 1.998, 3.482], [0.0, 1.998, 4.874], [0.0, 0.0, 6.267], [1.998, 0.0, 7.66], [1.998, 1.998, 9.052], [0.0, 1.998, 10.445], [0.0, 3.995, 0.696], [1.998, 3.995, 2.089], [1.998, 5.993, 3.482], [0.0, 5.993, 4.874], [0.0, 3.995, 6.267], [1.998, 3.995, 7.66], [1.998, 5.993, 9.052], [0.0, 5.993, 10.445], [3.995, 0.0, 0.696], [5.993, 0.0, 2.089], [5.993, 1.998, 3.482], [3.995, 1.998, 4.874], [3.995, 0.0, 6.267], [5.993, 0.0, 7.66], [5.993, 1.998, 9.052], [3.995, 1.998, 10.445], [3.995, 3.995, 0.696], [5.993, 3.995, 2.089], [5.993, 5.993, 3.482], [3.995, 5.993, 4.874], [3.995, 3.995, 6.267], [5.993, 3.995, 7.66], [5.993, 5.993, 9.052], [3.995, 5.993, 10.445]]}, "structure_after_relaxing": {"cell_A": [[7.99, 0.0, 0.0], [0.0, 7.99, 0.0], [0.0, 0.0, 11.143]], "symbols": ["Ge", "Ge", "Si", "Ge", "Si", "Ge", "Ge", "Ge", "Ge", "Ge", "Ge", "Ge", "Si", "Ge", "Ge", "Ge", "Ge", "Si", "Ge", "Ge", "Ge", "Ge", "Ge", "Ge", "Ge", "Ge", "Si", "Ge", "Ge", "Si", "Ge", "Ge"], "positions_A": [[-0.031, -0.001, 0.726], [1.993, 0.026, 2.118], [1.989, 2.001, 3.501], [0.019, 1.998, 4.898], [-0.001, 0.001, 6.255], [1.969, -0.005, 7.632], [1.989, 1.993, 9.048], [-0.013, 1.997, 10.454], [-0.0, 3.995, 0.709], [1.993, 3.968, 2.119], [1.988, 5.989, 3.502], [-0.036, 5.994, 4.898], [-0.029, 3.995, 6.27], [1.97, 4.0, 7.633], [1.99, 5.997, 9.048], [-0.004, 5.992, 10.453], [4.026, -0.001, 0.724], [5.997, -0.026, 2.117], [6.001, 1.971, 3.472], [3.976, 1.999, 4.852], [3.995, 0.001, 6.255], [6.021, 0.005, 7.632], [6.002, 2.025, 9.019], [4.008, 1.997, 10.44], [3.995, 3.995, 0.708], [5.997, 4.022, 2.118], [6.001, 6.019, 3.474], [4.029, 5.993, 4.852], [4.026, 3.995, 6.271], [6.02, 3.991, 7.632], [6.002, 5.966, 9.019], [4.0, 5.992, 10.44]]}}, "second_layer": {"material": "Si", "cell": "four atoms", "unstrained_a_by_Vegards_law_A": 5.432, "mean_strain_in_plane_percent": 4.01, "strain_along_growth_axis_percent": -3.08, "mean_tensile_stress_in_plane_GPa": 6.6, "mean_bond_lengths_A": {"Si–Si": 2.392}, "band_gap_eV": {"HSE06": 0.469, "HSE06 with spin–orbit coupling": 0.469}, "HSE06_valleys_above_conduction_edge_eV": {"Δ": [0.65, 0.65, -0.0], "X": [0.78, 0.78, 0.22], "L": [1.11, 1.11, 1.11, 1.11], "Γ": [2.34]}, "r2SCAN_splitting_of_top_two_valence_bands_eV": 0.465, "structure_before_relaxing": {"cell_A": [[3.995, 0.0, 0.0], [0.0, 3.995, 0.0], [0.0, 0.0, 5.235]], "symbols": ["Si", "Si", "Si", "Si"], "positions_A": [[0.0, 0.0, 0.654], [1.998, 0.0, 1.963], [1.998, 1.998, 3.272], [0.0, 1.998, 4.58]]}, "structure_after_relaxing": {"cell_A": [[3.995, 0.0, 0.0], [0.0, 3.995, 0.0], [0.0, 0.0, 5.265]], "symbols": ["Si", "Si", "Si", "Si"], "positions_A": [[-0.0, 0.0, 0.658], [1.998, -0.0, 1.974], [1.998, 1.998, 3.29], [0.0, 1.998, 4.607]]}}, "superlattice_before_relaxing": {"cell_A": [[7.99, 0.0, 0.0], [0.0, 7.99, 0.0], [0.0, 0.0, 32.509]], "symbols": ["Ge", "Ge", "Si", "Ge", "Si", "Ge", "Ge", "Ge", "Ge", "Ge", "Ge", "Ge", "Si", "Ge", "Ge", "Ge", "Ge", "Si", "Ge", "Ge", "Ge", "Ge", "Ge", "Ge", "Ge", "Ge", "Si", "Ge", "Ge", "Si", "Ge", "Ge", "Ge", "Ge", "Si", "Ge", "Ge", "Ge", "Ge", "Ge", "Ge", "Si", "Ge", "Ge", "Ge", "Ge", "Si", "Ge", "Si", "Si", "Si", "Si", "Si", "Si", "Si", "Si", "Si", "Si", "Si", "Si", "Si", "Si", "Si", "Si", "Si", "Si", "Si", "Si", "Si", "Si", "Si", "Si", "Si", "Si", "Si", "Si", "Si", "Si", "Si", "Si", "Si", "Si", "Si", "Si", "Si", "Si", "Si", "Si", "Si", "Si", "Si", "Si", "Si", "Si", "Si", "Si"], "positions_A": [[7.959, 7.989, 0.726], [1.993, 0.026, 2.118], [1.989, 2.001, 3.501], [0.019, 1.998, 4.898], [7.989, 0.001, 6.255], [1.969, 7.986, 7.632], [1.989, 1.993, 9.048], [7.977, 1.997, 10.454], [7.99, 3.995, 0.709], [1.993, 3.968, 2.119], [1.988, 5.989, 3.502], [7.955, 5.994, 4.898], [7.961, 3.995, 6.27], [1.97, 4.0, 7.633], [1.99, 5.997, 9.048], [7.987, 5.992, 10.453], [4.026, 7.989, 0.724], [5.997, 7.965, 2.117], [6.001, 1.971, 3.472], [3.976, 1.999, 4.852], [3.995, 0.001, 6.255], [6.021, 0.005, 7.632], [6.002, 2.025, 9.019], [4.008, 1.997, 10.44], [3.995, 3.995, 0.708], [5.997, 4.022, 2.118], [6.001, 6.019, 3.474], [4.029, 5.993, 4.852], [4.026, 3.995, 6.271], [6.02, 3.991, 7.632], [6.002, 5.966, 9.019], [4.0, 5.992, 10.44], [7.959, 7.989, 11.869], [1.993, 0.026, 13.261], [1.989, 2.001, 14.644], [0.019, 1.998, 16.041], [7.99, 3.995, 11.853], [1.993, 3.968, 13.262], [1.988, 5.989, 14.645], [7.955, 5.994, 16.041], [4.026, 7.989, 11.867], [5.997, 7.965, 13.26], [6.001, 1.971, 14.615], [3.976, 1.999, 15.995], [3.995, 3.995, 11.851], [5.997, 4.022, 13.261], [6.001, 6.019, 14.617], [4.029, 5.993, 15.995], [7.99, 7.99, 17.373], [1.998, 7.99, 18.689], [1.998, 1.998, 20.005], [7.99, 1.998, 21.321], [7.99, 7.99, 22.637], [1.998, 7.99, 23.954], [1.998, 1.998, 25.27], [7.99, 1.998, 26.586], [7.99, 7.99, 27.902], [1.998, 7.99, 29.218], [1.998, 1.998, 30.534], [7.99, 1.998, 31.851], [7.99, 3.995, 17.373], [1.998, 3.995, 18.689], [1.998, 5.993, 20.005], [7.99, 5.993, 21.321], [7.99, 3.995, 22.637], [1.998, 3.995, 23.954], [1.998, 5.993, 25.27], [7.99, 5.993, 26.586], [7.99, 3.995, 27.902], [1.998, 3.995, 29.218], [1.998, 5.993, 30.534], [7.99, 5.993, 31.851], [3.995, 7.99, 17.373], [5.993, 7.99, 18.689], [5.993, 1.998, 20.005], [3.995, 1.998, 21.321], [3.995, 7.99, 22.637], [5.993, 7.99, 23.954], [5.993, 1.998, 25.27], [3.995, 1.998, 26.586], [3.995, 7.99, 27.902], [5.993, 7.99, 29.218], [5.993, 1.998, 30.534], [3.995, 1.998, 31.851], [3.995, 3.995, 17.373], [5.993, 3.995, 18.689], [5.993, 5.993, 20.005], [3.995, 5.993, 21.321], [3.995, 3.995, 22.637], [5.993, 3.995, 23.954], [5.993, 5.993, 25.27], [3.995, 5.993, 26.586], [3.995, 3.995, 27.902], [5.993, 3.995, 29.218], [5.993, 5.993, 30.534], [3.995, 5.993, 31.851]]}, "superlattice_after_relaxing": {"cell_A": [[7.99, 0.0, 0.0], [0.0, 7.99, 0.0], [0.0, 0.0, 32.509]], "symbols": ["Ge", "Ge", "Si", "Ge", "Si", "Ge", "Ge", "Ge", "Ge", "Ge", "Ge", "Ge", "Si", "Ge", "Ge", "Ge", "Ge", "Si", "Ge", "Ge", "Ge", "Ge", "Ge", "Ge", "Ge", "Ge", "Si", "Ge", "Ge", "Si", "Ge", "Ge", "Ge", "Ge", "Si", "Ge", "Ge", "Ge", "Ge", "Ge", "Ge", "Si", "Ge", "Ge", "Ge", "Ge", "Si", "Ge", "Si", "Si", "Si", "Si", "Si", "Si", "Si", "Si", "Si", "Si", "Si", "Si", "Si", "Si", "Si", "Si", "Si", "Si", "Si", "Si", "Si", "Si", "Si", "Si", "Si", "Si", "Si", "Si", "Si", "Si", "Si", "Si", "Si", "Si", "Si", "Si", "Si", "Si", "Si", "Si", "Si", "Si", "Si", "Si", "Si", "Si", "Si", "Si"], "positions_A": [[7.964, 7.989, 0.704], [1.99, 0.027, 2.114], [1.986, 2.003, 3.491], [0.018, 1.999, 4.89], [7.989, 0.001, 6.247], [1.968, 7.986, 7.627], [1.989, 1.993, 9.046], [7.977, 1.997, 10.456], [7.989, 3.995, 0.676], [1.99, 3.968, 2.103], [1.986, 5.987, 3.492], [7.953, 5.993, 4.89], [7.96, 3.996, 6.264], [1.969, 4.0, 7.628], [1.989, 5.997, 9.046], [7.986, 5.992, 10.456], [4.02, 7.989, 0.716], [5.999, 7.965, 2.101], [6.003, 1.971, 3.459], [3.976, 2.0, 4.84], [3.995, 0.001, 6.246], [6.022, 0.005, 7.626], [6.004, 2.026, 9.014], [4.011, 1.997, 10.436], [3.995, 3.995, 0.689], [5.999, 4.022, 2.1], [6.003, 6.019, 3.46], [4.03, 5.992, 4.841], [4.027, 3.996, 6.264], [6.021, 3.991, 7.626], [6.005, 5.965, 9.014], [4.002, 5.992, 10.436], [7.957, 7.989, 11.874], [1.999, 0.027, 13.257], [2.0, 1.994, 14.644], [0.024, 1.993, 16.028], [7.99, 3.995, 11.86], [1.999, 3.967, 13.268], [1.999, 5.995, 14.644], [7.959, 5.999, 16.028], [4.029, 7.989, 11.864], [5.992, 7.964, 13.266], [5.993, 1.97, 14.624], [3.973, 1.993, 16.026], [3.996, 3.994, 11.85], [5.992, 4.023, 13.268], [5.991, 6.02, 14.626], [4.026, 5.999, 16.027], [7.99, 7.991, 17.398], [1.999, 7.985, 18.701], [1.998, 2.0, 20.006], [7.992, 1.999, 21.327], [7.991, 7.99, 22.642], [1.997, 7.99, 23.958], [1.997, 1.998, 25.272], [7.99, 1.998, 26.589], [7.99, 7.99, 27.903], [1.998, 7.992, 29.217], [1.999, 1.991, 30.545], [7.98, 1.991, 31.839], [7.984, 3.996, 17.386], [1.999, 4.001, 18.689], [1.998, 5.991, 20.016], [7.989, 5.992, 21.327], [7.99, 3.995, 22.643], [1.997, 3.996, 23.958], [1.997, 5.993, 25.272], [7.991, 5.992, 26.589], [7.992, 3.995, 27.907], [1.998, 3.993, 29.228], [1.999, 5.999, 30.536], [7.992, 5.998, 31.839], [3.995, 7.991, 17.395], [5.991, 7.997, 18.703], [5.992, 1.998, 20.019], [3.993, 1.999, 21.328], [3.994, 7.99, 22.642], [5.993, 7.991, 23.957], [5.993, 1.998, 25.273], [3.994, 1.998, 26.588], [3.995, 7.99, 27.901], [5.991, 7.988, 29.216], [5.991, 1.997, 30.526], [4.004, 1.992, 31.848], [4.001, 3.996, 17.383], [5.991, 3.99, 18.7], [5.992, 5.992, 20.01], [3.996, 5.992, 21.328], [3.995, 3.995, 22.643], [5.993, 3.995, 23.958], [5.993, 5.992, 25.273], [3.994, 5.992, 26.588], [3.993, 3.995, 27.905], [5.991, 3.996, 29.218], [5.991, 5.993, 30.536], [3.993, 5.998, 31.848]]}, "run_times": ["r²SCAN+rVV10 relaxation of a strained layer in VASP, 2 runs (4 to 32 atoms): 81 to 1,365 s each on 16 vCPUs (AMD EPYC).", "r²SCAN and HSE06 levels of a strained layer in VASP, 2 runs (4 to 32 atoms): 28 to 2,343 s each on 16 vCPUs (Intel Xeon).", "r²SCAN levels of a strained layer, without and with spin–orbit coupling, in VASP, 2 runs (4 to 32 atoms): 25 to 821 s each on 16 vCPUs (AMD EPYC, Intel Xeon).", "r²SCAN relaxation of the superlattice in VASP (96 atoms): 499 s on 60 vCPUs (AMD EPYC)."]}